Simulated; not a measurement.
{"material": "amorphous Mg₀.₆Al₀.₄O₁.₂ on 3C-SiC", "family": "amorphous insulators on silicon, germanium and other cubic channels", "design": {"channel": "3C-SiC", "host": "Mg", "guest": "Al", "share": 0.4, "nitrogen": 0}, "what": "one periodic stack of amorphous Mg₀.₆Al₀.₄O₁.₂ and 3C-SiC(001), with two interfaces", "formula": "Al18Mg27C60O74Si70", "method": "A stack is periodic, with two abrupt interfaces on 3C-SiC(001), and has no native oxide, interlayer, hydrogen or fixed charge. Both of the channel's faces end in Si. The insulator has just enough extra anions to take the electrons of the faces' cut bonds. The insulator was melted and quenched between the faces by the learned potential PET-MAD, with every mass set to 25 u, under restraints that keep the channel whole, its back bonds free of anions, the anions apart and the film unpolarised. Then r²SCAN relaxed it for up to about eight steps at one k-point, with the channel's inner planes held, and lined up the two sides by the potentials at their atoms. The insulator's edges are medians over 6 cells of the glass alone, which PET-MAD quenched and r²SCAN relaxed. They are from PBE0 with 1/ε∞ of exact exchange, in one snapshot of PET-MAD's zero-point and 300 K vibrations. The channel's edges are HSE06's at r²SCAN's lattice, with the valence edge raised as spin–orbit coupling raises r²SCAN's. The code is our DFT code, but for the channel's lattice and spin–orbit shift and the glass's ε∞, which are VASP's.", "check_against_measurements": {"summary": "This method failed its check, against internal photoemission from one group on 12 channels and photoemission from seven groups on silicon. Between channels, a change in the insulator's conduction edge over the channel's valence edge was 0.68 eV off (root mean square), where 0.5 was allowed and predicting no change gives 0.70. A change of insulator was 0.69 eV off for electrons, against 0.64, and 0.87 for holes, against 0.92. Without silica, both were about twice as far off as predicting no change. Against internal photoemission, the conduction edges of insulators other than silica lay 0.5 eV too low on silicon, on average, and 0.5 eV too high on germanium. Barriers for holes were 0.7 eV too high on average, and Al₂O₃'s and HfO₂'s on silicon 0.9 to 2.3 eV too high. Nine of the alloy channels weren't compared, SiGe among them. The channel's gap, which the barrier for electrons subtracts, is unchecked, as are the density, the permittivity and the bonds.", "properties": {}}, "caveats": ["The potential feels no long-range field, and it sets where the ions near the interface end up, and so the interface's dipole. Melting eight pairs again in r²SCAN moved their mean barriers by up to 0.7 eV, and the standard errors leave that out.", "A stack has a gap if r²SCAN gives it over 0.3 eV at its one k-point. The others are averaged in, and the mean is unsound if they are the majority.", "By our own rule, a cell is partly crystallised if its cations' strongest Bragg peak is over half a perfect crystal's. Glassy ones have 0.15 to 0.4 of it, and some lie between.", "The hybrid's gaps of these glasses can miss those of real films by about 2 eV either way. Silica's is 9.9 eV against a measured 8.9 (Afanas'ev and Stesmans, 2000)."], "this_stack": {"electron_barrier_ev": 2.744, "hole_barrier_ev": 1.434, "r2scan_gap_at_one_k_point_ev": 1.699}, "mean_of_all_stacks": {"electron_barrier_ev": 2.461, "hole_barrier_ev": 1.717, "percent_with_a_gap": 100.0}, "partly_crystallised": false, "strongest_bragg_peak_of_the_cations": 0.254, "mean_atom_of_the_channel_faces": {"bonds_to_insulator_anions": 2.05, "bonds_to_insulator_cations": 0.0, "bonds_along_the_face": 0.0, "share_with_under_four_bonds": 0.0}, "largest_force_left_ev_angstrom": 0.067, "quench_ps": 14.4, "structure_from_learned_potential": {"lattice_angstrom": [[8.708, 4.354, 0.0], [-4.354, 8.708, 0.0], [0.0, 0.0, 29.425]], "sites_fractional": [["Si", 0.0176, 0.0091, 0.4372], ["Si", 0.2989, 0.0978, 0.439], ["Si", 0.1896, 0.3955, 0.4357], ["Si", 0.4631, 0.4971, 0.4476], ["Si", 0.38, 0.7936, 0.4454], ["Si", 0.737, 0.9092, 0.4526], ["Si", 0.592, 0.2151, 0.4556], ["Si", 0.9037, 0.2998, 0.4388], ["Si", 0.8275, 0.6092, 0.4477], ["Si", 0.1048, 0.7014, 0.4357], ["C", 0.2495, 0.2471, 0.4032], ["C", 0.3479, 0.944, 0.4065], ["C", 0.4421, 0.6487, 0.4084], ["C", 0.5464, 0.3548, 0.4122], ["C", 0.6542, 0.0528, 0.4153], ["C", 0.7556, 0.7534, 0.412], ["C", 0.8511, 0.4561, 0.408], ["C", 0.9541, 0.1536, 0.4031], ["C", 0.0534, 0.8531, 0.4033], ["C", 0.1482, 0.5491, 0.4023], ["Si", 0.1013, 0.2002, 0.3666], ["Si", 0.2033, 0.9001, 0.3675], ["Si", 0.3014, 0.6, 0.3678], ["Si", 0.4036, 0.3005, 0.3698], ["Si", 0.505, 0.9988, 0.3729], ["Si", 0.5999, 0.7008, 0.3727], ["Si", 0.6964, 0.4028, 0.372], ["Si", 0.7968, 0.1002, 0.371], ["Si", 0.8984, 0.801, 0.3693], ["Si", 0.9966, 0.5003, 0.3677], ["C", 0.15, 0.05, 0.3329], ["C", 0.45, 0.15, 0.3329], ["C", 0.35, 0.45, 0.3329], ["C", 0.65, 0.55, 0.3329], ["C", 0.55, 0.85, 0.3329], ["C", 0.85, 0.95, 0.3329], ["C", 0.75, 0.25, 0.3329], ["C", 0.05, 0.35, 0.3329], ["C", 0.95, 0.65, 0.3329], ["C", 0.25, 0.75, 0.3329], ["Si", 0.0, 0.0, 0.2959], ["Si", 0.3, 0.1, 0.2959], ["Si", 0.2, 0.4, 0.2959], ["Si", 0.5, 0.5, 0.2959], ["Si", 0.4, 0.8, 0.2959], ["Si", 0.7, 0.9, 0.2959], ["Si", 0.6, 0.2, 0.2959], ["Si", 0.9, 0.3, 0.2959], ["Si", 0.8, 0.6, 0.2959], ["Si", 0.1, 0.7, 0.2959], ["C", 0.25, 0.25, 0.259], ["C", 0.35, 0.95, 0.259], ["C", 0.45, 0.65, 0.259], ["C", 0.55, 0.35, 0.259], ["C", 0.65, 0.05, 0.259], ["C", 0.75, 0.75, 0.259], ["C", 0.85, 0.45, 0.259], ["C", 0.95, 0.15, 0.259], ["C", 0.05, 0.85, 0.259], ["C", 0.15, 0.55, 0.259], ["Si", 0.1, 0.2, 0.222], ["Si", 0.2, 0.9, 0.222], ["Si", 0.3, 0.6, 0.222], ["Si", 0.4, 0.3, 0.222], ["Si", 0.5, 1.0, 0.222], ["Si", 0.6, 0.7, 0.222], ["Si", 0.7, 0.4, 0.222], ["Si", 0.8, 0.1, 0.222], ["Si", 0.9, 0.8, 0.222], ["Si", 1.0, 0.5, 0.222], ["C", 0.15, 0.05, 0.185], ["C", 0.45, 0.15, 0.185], ["C", 0.35, 0.45, 0.185], ["C", 0.65, 0.55, 0.185], ["C", 0.55, 0.85, 0.185], ["C", 0.85, 0.95, 0.185], ["C", 0.75, 0.25, 0.185], ["C", 0.05, 0.35, 0.185], ["C", 0.95, 0.65, 0.185], ["C", 0.25, 0.75, 0.185], ["Si", 0.0, 0.0, 0.148], ["Si", 0.3, 0.1, 0.148], ["Si", 0.2, 0.4, 0.148], ["Si", 0.5, 0.5, 0.148], ["Si", 0.4, 0.8, 0.148], ["Si", 0.7, 0.9, 0.148], ["Si", 0.6, 0.2, 0.148], ["Si", 0.9, 0.3, 0.148], ["Si", 0.8, 0.6, 0.148], ["Si", 0.1, 0.7, 0.148], ["C", 0.25, 0.25, 0.111], ["C", 0.35, 0.95, 0.111], ["C", 0.45, 0.65, 0.111], ["C", 0.55, 0.35, 0.111], ["C", 0.65, 0.05, 0.111], ["C", 0.75, 0.75, 0.111], ["C", 0.85, 0.45, 0.111], ["C", 0.95, 0.15, 0.111], ["C", 0.05, 0.85, 0.111], ["C", 0.15, 0.55, 0.111], ["Si", 0.0979, 0.2006, 0.0714], ["Si", 0.1983, 0.9015, 0.0749], ["Si", 0.3, 0.5979, 0.0755], ["Si", 0.3995, 0.299, 0.0706], ["Si", 0.5001, 0.0024, 0.0735], ["Si", 0.5995, 0.6956, 0.0766], ["Si", 0.6977, 0.3976, 0.0726], ["Si", 0.8036, 0.1014, 0.0723], ["Si", 0.901, 0.7998, 0.0758], ["Si", 0.9984, 0.4996, 0.075], ["C", 0.1461, 0.0449, 0.0336], ["C", 0.4504, 0.1495, 0.0282], ["C", 0.3451, 0.4528, 0.0356], ["C", 0.6408, 0.5499, 0.0371], ["C", 0.5521, 0.8449, 0.0415], ["C", 0.8555, 0.9455, 0.0371], ["C", 0.7532, 0.2504, 0.0316], ["C", 0.0443, 0.3566, 0.0346], ["C", 0.9463, 0.6499, 0.0391], ["C", 0.2499, 0.7495, 0.0403], ["Si", 0.001, 0.9726, 0.9948], ["Si", 0.2978, 0.0666, 0.9948], ["Si", 0.1898, 0.421, 0.9988], ["Si", 0.4869, 0.5133, 0.9974], ["Si", 0.405, 0.7907, 0.0072], ["Si", 0.7026, 0.8841, 0.0067], ["Si", 0.6204, 0.178, 0.9907], ["Si", 0.8926, 0.3352, 0.9938], ["Si", 0.7904, 0.6117, 0.0043], ["Si", 0.1002, 0.6976, 0.0052], ["O", 0.9809, 0.6558, 0.469], ["Mg", 0.8879, 0.5224, 0.5492], ["O", 0.7949, 0.1062, 0.8461], ["O", 0.9546, 0.0454, 0.9477], ["O", 0.5834, 0.4859, 0.6663], ["O", 0.4749, 0.434, 0.7661], ["O", 0.5207, 0.7349, 0.8139], ["O", 0.5583, 0.6717, 0.5722], ["O", 0.3691, 0.9424, 0.5752], ["O", 0.7786, 0.2539, 0.4719], ["O", 0.7354, 0.4053, 0.5753], ["O", 0.7626, 0.2526, 0.761], ["O", 0.1441, 0.1157, 0.6284], ["Al", 0.2623, 0.124, 0.8496], ["Mg", 0.0994, 0.2568, 0.5251], ["Mg", 0.5796, 0.1437, 0.8477], ["O", 0.8657, 0.4425, 0.6992], ["O", 0.8181, 0.48, 0.9715], ["Mg", 0.8829, 0.9842, 0.5465], ["O", 0.6498, 0.1132, 0.5683], ["O", 0.844, 0.9416, 0.6109], ["Mg", 0.765, 0.0547, 0.9153], ["O", 0.0914, 0.6245, 0.8359], ["O", 0.7132, 0.8585, 0.5051], ["Mg", 0.4197, 0.631, 0.7492], ["Mg", 0.1145, 0.7552, 0.5403], ["Al", 0.9042, 0.7748, 0.6194], ["Mg", 0.6743, 0.4203, 0.9136], ["Mg", 0.4088, 0.9087, 0.796], ["O", 0.5991, 0.9233, 0.8894], ["O", 0.8615, 0.2037, 0.6522], ["Al", 0.3267, 0.3122, 0.7625], ["Al", 0.6631, 0.7812, 0.773], ["O", 0.4773, 0.8175, 0.4875], ["Al", 0.2121, 0.036, 0.5768], ["O", 0.8908, 0.973, 0.4702], ["O", 0.2293, 0.0819, 0.9449], ["Mg", 0.4061, 0.9721, 0.9077], ["O", 0.0738, 0.1033, 0.7167], ["Al", 0.208, 0.4965, 0.5957], ["O", 0.3137, 0.4322, 0.8492], ["Mg", 0.8659, 0.6471, 0.7048], ["O", 0.2672, 0.1784, 0.5458], ["Al", 0.1391, 0.0244, 0.768], ["O", 0.2862, 0.9396, 0.854], ["O", 0.2302, 0.8656, 0.7664], ["Mg", 0.1676, 0.772, 0.7085], ["Al", 0.8079, 0.2844, 0.8208], ["O", 0.0238, 0.657, 0.7418], ["Mg", 0.5102, 0.4916, 0.8347], ["O", 0.7662, 0.9312, 0.7594], ["Mg", 0.4604, 0.1111, 0.5415], ["Mg", 0.6734, 0.4377, 0.737], ["O", 0.4811, 0.774, 0.6438], ["Mg", 0.0227, 0.2832, 0.6139], ["O", 0.1734, 0.4052, 0.7689], ["O", 0.659, 0.0138, 0.9758], ["O", 0.1358, 0.4288, 0.6475], ["O", 0.1446, 0.567, 0.9748], ["Al", 0.6027, 0.6426, 0.6349], ["O", 0.2291, 0.7471, 0.47], ["O", 0.059, 0.8268, 0.9739], ["O", 0.3301, 0.2633, 0.703], ["Mg", 0.3756, 0.436, 0.6667], ["Al", 0.7421, 0.2475, 0.5419], ["O", 0.1264, 0.2192, 0.8718], ["Al", 0.8443, 0.9574, 0.8131], ["O", 0.153, 0.0612, 0.4658], ["O", 0.2156, 0.3243, 0.956], ["O", 0.9461, 0.6967, 0.5687], ["O", 0.515, 0.5534, 0.4957], ["O", 0.0507, 0.3463, 0.4657], ["Al", 0.1348, 0.4489, 0.8278], ["O", 0.4456, 0.6632, 0.9751], ["O", 0.0717, 0.4265, 0.5611], ["Mg", 0.1163, 0.5003, 0.7128], ["O", 0.7351, 0.6218, 0.7576], ["Al", 0.0888, 0.1936, 0.9288], ["O", 0.6627, 0.2252, 0.9392], ["O", 0.3767, 0.9218, 0.9746], ["O", 0.9427, 0.4034, 0.8209], ["O", 0.2562, 0.1521, 0.7892], ["Mg", 0.9192, 0.6091, 0.7994], ["Al", 0.6301, 0.7589, 0.865], ["Mg", 0.1472, 0.8092, 0.828], ["O", 0.4356, 0.1299, 0.4683], ["O", 0.2918, 0.6027, 0.7009], ["Al", 0.2344, 0.1241, 0.6819], ["O", 0.9458, 0.2912, 0.9449], ["Al", 0.3987, 0.7716, 0.5897], ["O", 0.784, 0.7912, 0.8313], ["Mg", 0.7603, 0.3963, 0.6444], ["O", 0.3042, 0.9604, 0.6849], ["O", 0.251, 0.6719, 0.5797], ["Mg", 0.9804, 0.0132, 0.6572], ["Mg", 0.5228, 0.4446, 0.5537], ["O", 0.748, 0.7511, 0.9755], ["O", 0.5215, 0.068, 0.7914], ["O", 0.3152, 0.4362, 0.4682], ["Mg", 0.707, 0.0726, 0.6293], ["O", 0.5183, 0.8069, 0.7342], ["O", 0.5745, 0.28, 0.5095], ["Mg", 0.9163, 0.2573, 0.7171], ["O", 0.6545, 0.3404, 0.8481], ["O", 0.7753, 0.671, 0.6444], ["Al", 0.4746, 0.9056, 0.686], ["O", 0.6183, 0.593, 0.8846], ["Mg", 0.6475, 0.0871, 0.7431], ["Al", 0.6083, 0.7066, 0.5135], ["O", 0.3782, 0.4345, 0.5987], ["O", 0.4108, 0.1665, 0.8818], ["O", 0.9185, 0.1937, 0.5485], ["O", 0.0178, 0.8123, 0.664], ["O", 0.5001, 0.4157, 0.9541], ["O", 0.5911, 0.0405, 0.6806], ["Mg", 0.3542, 0.3446, 0.9082], ["O", 0.7581, 0.586, 0.4968], ["O", 0.021, 0.968, 0.8087], ["O", 0.0817, 0.9441, 0.5512]]}, "structure_after_r2scan": {"lattice_angstrom": [[8.708, 4.354, 0.0], [-4.354, 8.708, 0.0], [0.0, 0.0, 29.425]], "sites_fractional": [["Si", 0.0185, 0.0082, 0.4377], ["Si", 0.3, 0.0978, 0.4395], ["Si", 0.191, 0.396, 0.4362], ["Si", 0.465, 0.4976, 0.4478], ["Si", 0.3814, 0.7937, 0.4457], ["Si", 0.737, 0.9089, 0.4532], ["Si", 0.593, 0.2162, 0.4558], ["Si", 0.9055, 0.2991, 0.4393], ["Si", 0.8274, 0.608, 0.448], ["Si", 0.1055, 0.7011, 0.4362], ["C", 0.2499, 0.2473, 0.4036], ["C", 0.3485, 0.9442, 0.4067], ["C", 0.4424, 0.6489, 0.4084], ["C", 0.5471, 0.3551, 0.4122], ["C", 0.6552, 0.0527, 0.4156], ["C", 0.7557, 0.7529, 0.4121], ["C", 0.8518, 0.4549, 0.4081], ["C", 0.9553, 0.153, 0.4034], ["C", 0.0542, 0.8526, 0.4035], ["C", 0.149, 0.549, 0.4025], ["Si", 0.1019, 0.2002, 0.3671], ["Si", 0.2038, 0.9002, 0.3678], ["Si", 0.3016, 0.5999, 0.3681], ["Si", 0.4038, 0.3007, 0.3703], ["Si", 0.5057, 0.9988, 0.3734], ["Si", 0.6001, 0.7007, 0.3729], ["Si", 0.6969, 0.4026, 0.3723], ["Si", 0.7976, 0.0998, 0.3715], ["Si", 0.8989, 0.801, 0.3698], ["Si", 0.9972, 0.5005, 0.3681], ["C", 0.15, 0.05, 0.3329], ["C", 0.45, 0.15, 0.3329], ["C", 0.35, 0.45, 0.3329], ["C", 0.65, 0.55, 0.3329], ["C", 0.55, 0.85, 0.3329], ["C", 0.85, 0.95, 0.3329], ["C", 0.75, 0.25, 0.3329], ["C", 0.05, 0.35, 0.3329], ["C", 0.95, 0.65, 0.3329], ["C", 0.25, 0.75, 0.3329], ["Si", 0.0, 0.0, 0.2959], ["Si", 0.3, 0.1, 0.2959], ["Si", 0.2, 0.4, 0.2959], ["Si", 0.5, 0.5, 0.2959], ["Si", 0.4, 0.8, 0.2959], ["Si", 0.7, 0.9, 0.2959], ["Si", 0.6, 0.2, 0.2959], ["Si", 0.9, 0.3, 0.2959], ["Si", 0.8, 0.6, 0.2959], ["Si", 0.1, 0.7, 0.2959], ["C", 0.25, 0.25, 0.259], ["C", 0.35, 0.95, 0.259], ["C", 0.45, 0.65, 0.259], ["C", 0.55, 0.35, 0.259], ["C", 0.65, 0.05, 0.259], ["C", 0.75, 0.75, 0.259], ["C", 0.85, 0.45, 0.259], ["C", 0.95, 0.15, 0.259], ["C", 0.05, 0.85, 0.259], ["C", 0.15, 0.55, 0.259], ["Si", 0.1, 0.2, 0.222], ["Si", 0.2, 0.9, 0.222], ["Si", 0.3, 0.6, 0.222], ["Si", 0.4, 0.3, 0.222], ["Si", 0.5, 1.0, 0.222], ["Si", 0.6, 0.7, 0.222], ["Si", 0.7, 0.4, 0.222], ["Si", 0.8, 0.1, 0.222], ["Si", 0.9, 0.8, 0.222], ["Si", 1.0, 0.5, 0.222], ["C", 0.15, 0.05, 0.185], ["C", 0.45, 0.15, 0.185], ["C", 0.35, 0.45, 0.185], ["C", 0.65, 0.55, 0.185], ["C", 0.55, 0.85, 0.185], ["C", 0.85, 0.95, 0.185], ["C", 0.75, 0.25, 0.185], ["C", 0.05, 0.35, 0.185], ["C", 0.95, 0.65, 0.185], ["C", 0.25, 0.75, 0.185], ["Si", 0.0, 0.0, 0.148], ["Si", 0.3, 0.1, 0.148], ["Si", 0.2, 0.4, 0.148], ["Si", 0.5, 0.5, 0.148], ["Si", 0.4, 0.8, 0.148], ["Si", 0.7, 0.9, 0.148], ["Si", 0.6, 0.2, 0.148], ["Si", 0.9, 0.3, 0.148], ["Si", 0.8, 0.6, 0.148], ["Si", 0.1, 0.7, 0.148], ["C", 0.25, 0.25, 0.111], ["C", 0.35, 0.95, 0.111], ["C", 0.45, 0.65, 0.111], ["C", 0.55, 0.35, 0.111], ["C", 0.65, 0.05, 0.111], ["C", 0.75, 0.75, 0.111], ["C", 0.85, 0.45, 0.111], ["C", 0.95, 0.15, 0.111], ["C", 0.05, 0.85, 0.111], ["C", 0.15, 0.55, 0.111], ["Si", 0.0986, 0.2006, 0.0714], ["Si", 0.1985, 0.9015, 0.0746], ["Si", 0.3002, 0.5982, 0.0753], ["Si", 0.3999, 0.2988, 0.0705], ["Si", 0.5003, 0.0026, 0.0731], ["Si", 0.5994, 0.6959, 0.0765], ["Si", 0.6986, 0.3976, 0.0725], ["Si", 0.8034, 0.1016, 0.0722], ["Si", 0.9012, 0.8001, 0.0755], ["Si", 0.9988, 0.4994, 0.0749], ["C", 0.1469, 0.0456, 0.0341], ["C", 0.4512, 0.1498, 0.0286], ["C", 0.3464, 0.453, 0.0363], ["C", 0.6425, 0.5501, 0.0378], ["C", 0.552, 0.8448, 0.0418], ["C", 0.855, 0.946, 0.0376], ["C", 0.7546, 0.2509, 0.0321], ["C", 0.046, 0.3562, 0.0353], ["C", 0.947, 0.6497, 0.0396], ["C", 0.2502, 0.7497, 0.0405], ["Si", 0.0012, 0.9736, 0.9954], ["Si", 0.2986, 0.0675, 0.9949], ["Si", 0.1918, 0.4206, 0.9994], ["Si", 0.4894, 0.5125, 0.9984], ["Si", 0.4054, 0.7903, 0.0071], ["Si", 0.7022, 0.8851, 0.0069], ["Si", 0.6221, 0.1804, 0.9906], ["Si", 0.8956, 0.3339, 0.9942], ["Si", 0.7917, 0.6113, 0.0048], ["Si", 0.1004, 0.6976, 0.0054], ["O", 0.9807, 0.6545, 0.4688], ["Mg", 0.8962, 0.5224, 0.549], ["O", 0.8051, 0.1085, 0.847], ["O", 0.9557, 0.0477, 0.9487], ["O", 0.5936, 0.486, 0.6664], ["O", 0.4885, 0.433, 0.7669], ["O", 0.5345, 0.7364, 0.8148], ["O", 0.5653, 0.6702, 0.5727], ["O", 0.3773, 0.9408, 0.5762], ["O", 0.7813, 0.253, 0.4725], ["O", 0.7433, 0.4044, 0.5753], ["O", 0.7768, 0.2525, 0.7622], ["O", 0.154, 0.115, 0.6288], ["Al", 0.2725, 0.1245, 0.85], ["Mg", 0.1044, 0.2549, 0.5256], ["Mg", 0.5884, 0.1521, 0.8469], ["O", 0.8743, 0.4415, 0.6993], ["O", 0.8215, 0.4791, 0.9728], ["Mg", 0.891, 0.9833, 0.5469], ["O", 0.6558, 0.1132, 0.5689], ["O", 0.8528, 0.9404, 0.6113], ["Mg", 0.7683, 0.0538, 0.9152], ["O", 0.1038, 0.6274, 0.8365], ["O", 0.7137, 0.8587, 0.5057], ["Mg", 0.4349, 0.6294, 0.7483], ["Mg", 0.1262, 0.7552, 0.5417], ["Al", 0.9149, 0.7742, 0.6194], ["Mg", 0.6826, 0.4209, 0.9141], ["Mg", 0.4218, 0.9106, 0.7955], ["O", 0.6103, 0.9217, 0.8914], ["O", 0.8715, 0.2024, 0.6526], ["Al", 0.3408, 0.311, 0.7624], ["Al", 0.6762, 0.7823, 0.7738], ["O", 0.4792, 0.817, 0.4876], ["Al", 0.2205, 0.0346, 0.5774], ["O", 0.8919, 0.9715, 0.4707], ["O", 0.2314, 0.0815, 0.9452], ["Mg", 0.4178, 0.9725, 0.9078], ["O", 0.0858, 0.1044, 0.7168], ["Al", 0.2178, 0.4938, 0.5962], ["O", 0.3249, 0.4361, 0.8514], ["Mg", 0.8793, 0.6463, 0.7048], ["O", 0.2732, 0.176, 0.5457], ["Al", 0.1503, 0.0266, 0.7683], ["O", 0.2984, 0.9409, 0.8543], ["O", 0.2419, 0.8686, 0.7665], ["Mg", 0.1807, 0.773, 0.7085], ["Al", 0.8222, 0.2866, 0.8215], ["O", 0.0381, 0.6559, 0.7417], ["Mg", 0.5203, 0.4955, 0.8354], ["O", 0.7774, 0.9331, 0.7607], ["Mg", 0.4667, 0.1098, 0.542], ["Mg", 0.6884, 0.4384, 0.7378], ["O", 0.4952, 0.7747, 0.6446], ["Mg", 0.0328, 0.2825, 0.615], ["O", 0.1919, 0.4095, 0.7696], ["O", 0.6583, 0.0153, 0.9765], ["O", 0.1478, 0.4264, 0.6482], ["O", 0.1449, 0.5661, 0.9758], ["Al", 0.6142, 0.6419, 0.635], ["O", 0.2303, 0.7464, 0.4703], ["O", 0.0577, 0.8274, 0.975], ["O", 0.3417, 0.2627, 0.7031], ["Mg", 0.387, 0.4348, 0.6663], ["Al", 0.7481, 0.2462, 0.5422], ["O", 0.1366, 0.2188, 0.8724], ["Al", 0.8564, 0.9594, 0.8141], ["O", 0.1545, 0.06, 0.4661], ["O", 0.2219, 0.3227, 0.9574], ["O", 0.9559, 0.6963, 0.5686], ["O", 0.5183, 0.553, 0.4956], ["O", 0.0522, 0.3465, 0.4662], ["Al", 0.1495, 0.4534, 0.8278], ["O", 0.4466, 0.6614, 0.9761], ["O", 0.0805, 0.4252, 0.5616], ["Mg", 0.1329, 0.5011, 0.7132], ["O", 0.7485, 0.6235, 0.7583], ["Al", 0.0936, 0.1939, 0.9287], ["O", 0.6704, 0.2263, 0.9396], ["O", 0.378, 0.9224, 0.9752], ["O", 0.9577, 0.4044, 0.8214], ["O", 0.2664, 0.1544, 0.7899], ["Mg", 0.934, 0.6099, 0.7993], ["Al", 0.6426, 0.7592, 0.8659], ["Mg", 0.1595, 0.8109, 0.8276], ["O", 0.4372, 0.1308, 0.4684], ["O", 0.3065, 0.6034, 0.7004], ["Al", 0.246, 0.1234, 0.6819], ["O", 0.9535, 0.2936, 0.9457], ["Al", 0.4077, 0.7708, 0.5915], ["O", 0.7965, 0.7933, 0.8326], ["Mg", 0.7694, 0.3953, 0.6446], ["O", 0.3169, 0.9606, 0.6848], ["O", 0.2607, 0.6702, 0.5813], ["Mg", 0.9903, 0.0125, 0.6574], ["Mg", 0.531, 0.4434, 0.5535], ["O", 0.7484, 0.7507, 0.9768], ["O", 0.531, 0.0731, 0.7915], ["O", 0.3171, 0.4365, 0.4684], ["Mg", 0.7164, 0.0719, 0.6295], ["O", 0.5305, 0.809, 0.7352], ["O", 0.5779, 0.2784, 0.51], ["Mg", 0.9278, 0.2574, 0.717], ["O", 0.6682, 0.3442, 0.8486], ["O", 0.7868, 0.6696, 0.6443], ["Al", 0.4872, 0.9063, 0.6866], ["O", 0.6275, 0.5944, 0.8864], ["Mg", 0.6597, 0.0884, 0.7438], ["Al", 0.6106, 0.7063, 0.5139], ["O", 0.3876, 0.431, 0.5985], ["O", 0.4211, 0.1674, 0.8827], ["O", 0.9237, 0.1921, 0.5485], ["O", 0.0287, 0.812, 0.6639], ["O", 0.507, 0.4124, 0.9559], ["O", 0.6039, 0.041, 0.6815], ["Mg", 0.3608, 0.3442, 0.9092], ["O", 0.7601, 0.5862, 0.4974], ["O", 0.0327, 0.9712, 0.8093], ["O", 0.0899, 0.9432, 0.552]]}, "definitions": "The barrier for holes is the channel's valence edge less the insulator's, and that for electrons is the insulator's conduction edge less the channel's. By our own rule, the glass's valence edge passes over one filled level for every 20 anions, which in oxides usually puts it 0.2 to 0.7 eV under the highest, and with nitrogen can put it further. Its conduction edge passes over up to as many empty levels that are spread over fewer than ten atoms.", "run_times": ["r²SCAN and HSE06 on the channel's crystal in our DFT code (8 atoms): 9 s on 16 vCPUs (AMD EPYC).", "melt, quench and vibrations of the glass with PET-MAD, 6 runs (132 atoms): 1,480 to 3,333 s each on 4 vCPUs (AMD EPYC, Intel Xeon).", "r²SCAN relaxation of the glass in our DFT code, 6 runs (132 atoms): 103 to 296 s each on 16 vCPUs (AMD EPYC).", "levels of the glass in our DFT code, once with HSE06 and twice with dielectric-dependent PBE0, 6 runs (132 atoms): 271 to 443 s each on 16 vCPUs (AMD EPYC).", "melt and quench of the insulator on the channel with PET-MAD, 10 runs (249 atoms): 792 to 1,650 s each on 16 vCPUs (AMD EPYC, Intel Xeon).", "r²SCAN relaxation of the stack in our DFT code, 10 runs (249 atoms): 67 to 174 s each on 16 vCPUs (AMD EPYC, Intel Xeon)."]}